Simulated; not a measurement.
{"formula": "ZrNiZn11", "space_group": "C2/m", "property": "optical response and colour of a metal", "method": {"name": "r²SCAN", "program": "dft", "known_error": "In our tests on 21 metals, its reflectance near 633 nm missed the measured one by 4 percentage points in the median, but by 19 to 28 in copper, TiN and AuAl₂, and in an earlier test by 38 in VN."}, "notes": ["The spectrum is that of independent particles, without local fields or spin–orbit coupling. The free electrons' damping isn't calculated, but taken as 0.1 eV. The transitions between bands are smeared by 0.1 eV, and their lifetimes, which would smooth peaks and dips, are left out.", "A reflectance is a flat surface's at normal incidence, and the colour is that of its mirror reflection in daylight. They and ε are means over polarisations. The film is free-standing and has that mean ε, and the sunlight is AM1.5G. The sphere is far smaller than the wavelength, and a value for a range is a mean over photon energy. The dip is the lowest clear local minimum from 390 to 750 nm, and its place is only rough.", "The lowest plasmon is taken as the first energy at which ε₁ rises through zero with an ε₂ under 2, or under 5 if that zero is sharp. The strongest peak of energy loss can lie far higher. Over 8 eV ε₁ often grazes zero, so the plasmon can be many eV wide, and another zero could have counted. Its energy hasn't been tested against measurement."], "values": {"unscreened_plasma_energy_of_free_electrons_eV": 4.76, "least_unscreened_plasma_energy_over_polarisations_eV": 4.18, "polarisation_of_plasmon_and_onset": "in the direction in which the crystal conducts best", "lowest_plasmon_eV": 13.35, "interband_onset_eV": null, "reflectance_percent": {"450 nm": 53, "550 nm": 54, "633 nm": 54, "650 nm": 54}, "permittivity_at_633_nm": {"ε1": 1.1, "ε2": 20}, "dip_in_reflectance": {"wavelength_nm": 480, "reflectance_percent": 51}, "interband_ε2": {"0.5 eV": 78, "0.75 eV": 61, "1 eV": 41, "1.25 eV": 29, "1.5 eV": 20, "2 eV": 20, "3 eV": 25, "5 eV": 7.8}, "colour_CIELAB": {"L*": 78, "a*": 1, "b*": 0, "C*": 1}, "sunlight_absorbed_by_an_opaque_piece_percent": 38, "daylight_through_a_10_nm_film_percent": 22, "width_of_hyperbolic_range_eV": 0.0, "absorption_of_a_small_sphere_in_water_um2_per_um3": {"400 to 700 nm": 12, "700 to 1350 nm": 5.1}, "mean_interband_ε2_from_800_to_2500_nm": 43}, "structure": {"cell": {"a": 4.992, "b": 12.18, "c": 6.556, "beta": 112.28}, "sites": [["Zr", "2a", 0, 0, 0], ["Ni", "2c", 0, 0, 0.5], ["Zn", "2d", 0, 0.5, 0.5], ["Zn", "4e", 0.25, 0.25, 0], ["Zn", "8j", 0.1131, 0.3951, 0.2157], ["Zn", "8j", 0.1623, 0.1711, 0.3553]], "relaxed_in": "r²SCAN", "starting_structure": "a calculated one from the Alexandria database"}, "ground_state": {"method": "r²SCAN", "program": "dft", "energy_above_hull_meV_per_atom": 18, "magnetic_order": "none"}, "notes_on_the_results": {"notes": ["The free electrons' plasma energy is 4.76 eV (5.7 at 3° from a, 4.3 nearly perpendicular to the ab plane and 4.2 along b). The plasmon is given for light polarised in the direction in which the crystal conducts best. That polarisation's ε₁ first rises through zero at 2.58 eV, but with an ε₂ of 15 that is too damped to count as a plasmon. The lowest zero that is sharp, or has little loss, is the plasmon at 13.35 eV.", "Up to 8 eV, the mean ε₂ of the transitions between bands has a local peak of 25 at 3.0 eV. For light polarised in the direction in which the crystal conducts best, the ε₂ of the transitions between bands is already over 1 at 0.3 eV, the lowest energy that is looked at, so no onset is given. A clear window, in which it stays under 1 just above the plasmon, is looked for only where the plasmon lies under 5 eV.", "At 633 nm, by axis, ε is −6.6 + 20i at 11° from a, 3.2 + 20i at 11° from c and 6.6 + 21i along b. Depending on the polarisation, the reflectance runs from 51 to 61%, a contrast of 10 points.", "The absorption of a small sphere of it in water has no strong, clear peak between 0.5 and 5 eV, but rises to 52 μm² per μm³ by 5 eV. The sphere's plasmon needs ε₁ near −3.5 and a small ε₂.", "From 1.56 eV to 2.62 eV, ε₁ is negative for one polarisation and positive for another, and that is the widest of several such stretches. But to count as hyperbolic it has to be larger in size than ε₂ in both, and no such range is 0.05 eV wide. Within that stretch it comes nearest at 2.00 eV, where ε is −6.3 + 19i at 10° from a and 6.8 + 22i along b."]}, "run_times": {"this_property": ["r²SCAN single point with independent-particle optics (13 atoms, 375 k-points, 152 bands, k·p interpolation between the k-points): 76 s on 16 vCPUs (AMD EPYC)."]}}